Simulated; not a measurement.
{"formula": "Fr4US5", "space_group": "I4", "property": "band gap", "method": {"name": "HSE06, without phonons or spin–orbit coupling, but for the values that name the coupling", "program": "dft", "known_error": "In our three tests on gaps that end in an empty f level, HSE06 without spin–orbit coupling lay 0 to 1.1 eV above the measured optical gap."}, "notes": ["HSE06's band edges were sought on its k-mesh, at points where the ground state's bands lie at or near their edges, and where its own levels pointed to a narrower gap. So a place that symmetry doesn't fix is usually taken from those bands, and is only rough.", "The change that spin–orbit coupling makes to the gap is from HSE06 made self-consistent with it.", "Coordinates of k are in the reciprocal axes of the conventional cell.", "The remaining notes are on the crystal's structure and ground state.", "Nearly all the compounds of Fr from which the hull is built are copies of like elements' compounds, so a missing competing phase is likelier than usual."], "values": {"band_gap_eV": 2.2, "gap_type": "indirect", "valence_top_at": "zone-boundary point k = (1, 0, 0)", "conduction_bottom_at": "zone-boundary point k = (0.5, 0.5, 0.5)", "least_direct_gap_eV": 2.27, "least_direct_gap_at": "near k = (0.72, 0, 0.41)", "band_gap_with_spin_orbit_eV": 1.82, "least_direct_gap_with_spin_orbit_eV": 1.88}, "structure": {"cell": {"a": 10.467, "c": 6.8}, "sites": [["Fr", "8c", 0.0764, 0.3131, 0], ["U", "2a", 0, 0, 0.469], ["S", "2a", 0, 0, 0.1018], ["S", "8c", 0.0887, 0.2217, 0.5033]], "relaxed_in": "r²SCAN+rVV10", "starting_structure": "a guess, made by putting other elements into another crystal's structure, with its cell estimated from like compounds, by learned potentials and a fit to DFT's volumes"}, "ground_state": {"method": "r²SCAN+rVV10", "program": "dft", "energy_above_hull_meV_per_atom": 0, "band_gap_eV": 1.17, "band_gap_with_spin_orbit_eV": 0.96, "magnetic_order": "none"}, "run_times": {"this_property": ["HSE06 single point with band energies, 3 runs (10 atoms): from 3.2 min (45 k-points, bands at 1 k-point) to 6.5 min (45 k-points, bands at 4 k-points) on 32 vCPUs (Intel Xeon), summing to 14 min.", "HSE06+SOC single point with band energies (10 atoms, 3×3×3 k-mesh, bands at 4 k-points): 68 min on 16 vCPUs (Intel Xeon).", "Together these used 25 vCPU-hours."]}}